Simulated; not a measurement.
{"film": "amorphous InGaZnO₄", "defect": "one added H", "method": "Plane-wave PAW DFT in VASP 6.6.1, with the potentials In_d, Ga_d_GW, Zn, O and H, at 450 eV, in a periodic amorphous cell of about 72 metal atoms, made self-consistent at the one k-point (¼, ¼, ¼). Each run begins with a rough one in PBEsol, which in a charged cell gives a BRMIX warning, as it starts from neutral atoms. Every run is a single point at a structure that r²SCAN relaxed in our DFT code, in a cell that a learned potential had quenched. A defect's structure is a minimum from a search about one site. It needn't be the lowest there, nor its charge the stable one. The cell has one defect for about 100 O, and a uniform background cancels any charge. Its O are matched to the perfect film's by the least movement, which also names any vacant site, and a distance from the defect is from the nearest of that site and its H. r²SCAN and LAK are meta-GGAs, and HSE06 is a screened hybrid. A quadrupole coupling, as NMR sees it, is C_Q = eQV_zz/h, where V_zz is the largest principal value in size of the electric field gradient at the nucleus, with the atoms at rest and no spin. η is that tensor's asymmetry, from 0 to 1, and near 1 the sign of C_Q means little. Q is 2.85783 for ²H, −25.58 for ¹⁷O, 772 for ¹¹⁵In, 107 for ⁷¹Ga and 122 for ⁶⁷Zn, in mb (Pyykkö, Mol. Phys. 116, 1328, 2018), the last good to 8%. The cores are frozen, so their polarisation is left out. The atoms described are any H, any hydroxyl's O, the nearest metal to any H on metal and, where electrons are trapped, the nearby metal or pair of metals whose spheres gain most s electrons in r²SCAN. Beside an H, those must also match the metals that hold the electrons in our DFT code. If that leaves no O or no metal, the most changed one is added, which is that within 4 Å whose 1s level the defect moves most, up or down. In, Ga and Zn count as bonded to O within 2.65, 2.35 and 2.5 Å, and to H within 2.45, 2.2 and 2.25, and H to O within 1.3.", "film's_making": "The film is modelled by 8 cubic, periodic and stoichiometric cells of 168 atoms, with no surface and no hydrogen of their own. A learned potential cooled each from a melt, at 10 K/ps from 1,900 to 700 K, at no pressure. r²SCAN relaxed the cells to zero pressure, though a cube keeps a shear stress of about 1 GPa, and aged them: it put a vacancy (neutral, and +2) or a proton at each O, or a hydride beside each metal atom, relaxed, undid that and relaxed again, and kept any form that was over 0.04 eV lower with no O–O or metal–metal bond. A wider search can still find lower ones. A sputtered or ALD film isn't made so, and its structure may differ.", "known_errors": "Against PySCF's r²SCAN with all electrons in 11 small molecules, the gradients at In, Ga and Zn were on average 10 to 12% too small with the usual potentials, and 2 to 4% with semicore ones, which free the next s and p shells. With either they were about 4% too small at O, and 3% too large at H. In four cells of amorphous InGaZnO₄, semicore potentials raised In's by 10%, Ga's by 9% and Zn's by 4%. No value here is corrected for that. In five defects' cells with the usual potentials, a cutoff of 600 eV or four k-points moved an element's in r²SCAN by under 1% on average. No larger cell was tried, and no second code has repeated a film.", "lab_check": "Against seven measured couplings of Zn, Ga and O in crystalline oxides and hydroxides, r²SCAN's median miss was 20%, which misses our bar of 15%, LAK's 20% and HSE06's 18%. r²SCAN's were 20 to 26% too small at three Ga, 43% at the one Zn, and up to 17% too large at three O. With semicore potentials, which we tried afterwards, its median miss was 18%. We found none at In or H, or in a film.", "series": "Quadrupole couplings: added H atoms in amorphous InGaZnO₄", "cell": {"name": "cell 6, site 166", "atoms_with_no_defect": "In24 Ga24 Zn24 O96", "side_Å": 12.75, "film's_density_g/cm³": 5.84}, "charge": "−1", "hydrogen_is": "a hydroxyl", "atoms_within_4_Å_of_the_defect_or_described_below,_by_their_numbers_in_this_cell,_xyz_in_Å": "H 168: 0.00 0.00 0.00; O 83: 0.02 -0.75 -0.62; O 146: -1.23 2.08 0.16; Zn 48: -0.64 -2.56 0.12; Zn 61: 1.86 -1.32 -1.38; O 106: 1.89 1.85 0.53; In 16: -0.97 -0.10 -2.51; In 8: -0.62 1.74 2.18; O 116: 1.11 0.43 2.83; O 166: 0.75 -2.69 1.58; O 102: 1.04 -0.76 -3.05; Zn 52: 2.93 1.47 -1.01; Ga 43: 1.41 -1.41 2.81; O 118: -2.81 0.52 -1.99; Ga 37: -2.96 1.79 -0.66; O 107: -1.92 0.24 2.94; O 114: -2.20 -2.51 1.22; O 74: 3.53 -0.41 -0.89; Zn 60: 2.66 1.53 2.28; O 127: -0.62 1.90 -3.29; Ga 38: 1.43 3.61 0.37; O 85: -3.76 0.90 0.76; In 6: 0.71 4.13 3.50", "about_this_form": ["In r²SCAN this form's highest filled level lies over the conduction edge or within 0.3 eV of it, so in a larger cell the band may take its electrons.", "Its H is bonded as at charge +1, and metals nearby trap the two further electrons. Except in Ga-rich films with no In, such forms nearly always lie over their site's form at +1 in HSE06, even with the Fermi level at the conduction edge."], "nuclei": [{"nucleus": "²H of atom 168", "is": "a hydroxyl's H", "neighbours_(and_how_many_O_each_metal_has)": "nearest O at 0.969 and 2.42 Å; its O has Zn at 2.06 Å (4 O), Zn at 2.07 Å (4 O), In at 2.24 Å (6 O)", "C_Q_MHz": {"r²SCAN": 0.293, "LAK": 0.294, "HSE06": 0.294}, "η": {"r²SCAN": 0.01, "LAK": 0.01, "HSE06": 0.01}}, {"nucleus": "¹⁷O of atom 83", "is": "a hydroxyl's O", "neighbours_(and_how_many_O_each_metal_has)": "Zn at 2.06 Å (4 O), Zn at 2.07 Å (4 O), In at 2.24 Å (6 O); H at 0.969 Å", "from_the_defect_Å": 0.97, "in_the_perfect_film": "Zn at 1.98 Å (4 O), Zn at 2.07 Å (4 O), In at 2.19 Å (4 O), In at 2.23 Å (6 O)", "moved_from_there_Å": 0.24, "in_the_perfect_film_in_r²SCAN": {"C_Q_MHz": -1.83, "η": 0.86}, "C_Q_MHz": {"r²SCAN": -6.15, "LAK": -6.32, "HSE06": -6.16}, "η": {"r²SCAN": 0.26, "LAK": 0.25, "HSE06": 0.28}}, {"nucleus": "¹¹⁵In of atom 8", "is": "a metal with a share of the trapped electrons", "neighbours": "O at 2.12, 2.15, 2.26 and 2.29 Å; nearest metal Zn at 2.99 Å", "from_the_defect_Å": 2.86, "in_the_perfect_film": "O at 2.06, 2.10, 2.16 and 2.19 Å; nearest metal Zn at 3.17 Å", "moved_from_there_Å": 1.44, "s_electrons_gained_in_r²SCAN": 0.13, "in_the_perfect_film_in_r²SCAN": {"C_Q_MHz": -284, "η": 0.98}, "C_Q_MHz": {"r²SCAN": 192, "LAK": 196, "HSE06": 209}, "η": {"r²SCAN": 0.47, "LAK": 0.58, "HSE06": 0.56}}, {"nucleus": "¹¹⁵In of atom 6", "is": "a metal with a share of the trapped electrons", "neighbours": "O at 2.18, 2.22, 2.25, 2.25 and 2.34 Å; nearest metal In at 3.04 Å", "from_the_defect_Å": 5.46, "in_the_perfect_film": "O at 2.06, 2.10, 2.15, 2.17 and 2.27 Å; nearest metal Ga at 3.03 Å", "moved_from_there_Å": 0.18, "s_electrons_gained_in_r²SCAN": 0.07, "in_the_perfect_film_in_r²SCAN": {"C_Q_MHz": -179, "η": 0.44}, "C_Q_MHz": {"r²SCAN": 157, "LAK": 162, "HSE06": 170}, "η": {"r²SCAN": 0.23, "LAK": 0.35, "HSE06": 0.3}}], "other_atoms_within_4_Å": {"columns": "the atom (and its neighbours), its distance from the defect in Å, C_Q in MHz in the perfect film in r²SCAN, the same here in r²SCAN, LAK and HSE06, and η here in r²SCAN", "rows": ["O 146 (InGaZn) 2.42 4.67 3.96 3.70 4.10 0.92", "Zn 48 (4 O) 2.64 19.5 -19.4 -19.7 -20.3 0.84", "Zn 61 (4 O) 2.67 -14.9 -18.2 -18.6 -18.8 0.84", "O 106 (GaZn2) 2.69 2.75 3.93 3.70 4.00 0.26", "In 16 (6 O) 2.70 -310 -264 -262 -279 0.54", "O 116 (In2GaZn) 3.07 3.39 2.32 2.24 2.33 0.74", "O 166 (InGaZn2) 3.21 3.64 3.53 3.29 3.70 0.29", "O 102 (In2GaZn) 3.32 1.52 1.44 1.37 1.53 0.78", "Zn 52 (4 O) 3.43 -20.4 -21.8 -22.1 -23.0 0.63", "Ga 43 (5 O) 3.44 16.6 18.5 18.4 19.1 0.74", "O 118 (In2Ga) 3.48 5.87 5.86 5.44 6.12 0.33", "Ga 37 (5 O) 3.52 13.0 16.5 16.7 17.2 0.44", "O 107 (InGaZn) 3.52 -5.41 4.67 4.37 4.81 0.70", "O 114 (GaZn2) 3.56 -3.24 -3.34 -3.10 -3.50 0.87", "O 74 (GaZn3) 3.66 1.91 1.93 1.88 2.00 0.80", "Zn 60 (4 O) 3.82 20.4 18.9 19.3 19.3 0.71", "O 127 (In2Ga2) 3.84 2.67 2.75 2.63 2.87 0.63", "Ga 38 (4 O) 3.90 9.5 -11.9 -12.1 -12.9 0.65", "O 85 (InGaZn) 3.94 4.94 5.66 5.27 5.87 0.47"]}, "run_times": ["r²SCAN ground state, with core levels and field gradients, in VASP, 2 runs (168 to 169 atoms): 497 to 851 s each on 16 vCPUs (AMD EPYC, Intel Xeon).", "LAK ground state, with core levels and field gradients, in VASP (169 atoms): 882 s on 16 vCPUs (AMD EPYC).", "HSE06 ground state, with core levels and field gradients, in VASP (169 atoms): 3,571 s on 16 vCPUs (AMD EPYC)."]}